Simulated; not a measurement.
{"formula": "Sr2O(CN2)", "space_group": "R-3m", "property": "point defect", "of": {"defect": "Si on N's site"}, "method": {"name": "HSE06 supercell at one k-point, with the atoms held where r²SCAN left them after a search in PBEsol, and corrected for its size", "program": "VASP 6.6.1, with our DFT code for the band gap and the permittivities, and pydefect 0.10.1 for the correction", "known_error": "Only two deep acceptors' levels were checked, which were 0.06 and 0.13 eV deeper than measured; it binds localised holes less deeply than our study in r²SCAN, by up to 2 eV in the widest gaps."}, "notes": ["Charges from +3 to −1 were calculated, in a supercell of 48 atoms whose images lie 9.9 Å apart. There, at one mean-value k-point, away from Γ, VASP relaxed 16 defect structures with PBEsol, and then, with r²SCAN, the best at each charge that the defect held. A relaxation stops, often at its first step in the second functional, once it is predicted to gain under 4 meV more in the first or 8 meV in the second, and that gain is counted. One that runs out of steps may have up to 50 meV left. The size correction (after Kumagai and Oba) uses a static permittivity of 10.6 to 11.8 by axis.", "Only the nearest neighbours are listed, so longer bonds may be left out.", "The remaining notes are on the crystal's structure and ground state.", "The gap in r²SCAN is typically 20 to 30% too narrow, by our tests."], "caution": "Some of these results are doubtful; see the notes after them.", "values": {"host_band_gap_eV": 4.91, "stable_charges": null, "transition_levels": [{"charges": "+3/0", "above_valence_band_eV": null, "below_conduction_band_eV": null}, {"charges": "0/-1", "above_valence_band_eV": 2.37, "below_conduction_band_eV": 2.54}]}, "structure": {"cell": {"a": 3.806, "c": 24.217}, "sites": [["Sr", "6c", 0, 0, 0.2268], ["C", "3a", 0, 0, 0], ["O", "3b", 0, 0, 0.5], ["N", "6c", 0, 0, 0.0507]], "relaxed_in": "r²SCAN", "starting_structure": "a calculated one, made by putting other elements into a structure from the Materials Project or the Crystallography Open Database and relaxing it with the learned potential PET-OMat"}, "ground_state": {"method": "r²SCAN", "program": "our DFT code", "energy_above_hull_meV_per_atom": 27, "magnetic_order": "none"}, "notes_on_the_results": {"notes": ["VASP then ran HSE06 on five of the defect's structures and on the perfect cell, with the atoms held. Those are the states that were stable in r²SCAN or might become so, and the hybrid hasn't tested any other charge. The valence-band top is the perfect cell's highest level, moved by r²SCAN's step from its k-point to the true top, and the gap of 4.9 eV is HSE06's by our DFT code.", "As the Fermi level rises through the gap, the defect's charge seems to go from +3 to 0, then −1. (+3/0) isn't settled: at a charge of +1, a further electron may well be held like the one before it, but this method can't show by how much. The charge of 0 may not be stable at all, since the state at a charge of +1 may lie lower. (0/−1) lies 2.37 eV above the valence-band top and 2.54 eV below the conduction-band bottom.", "Counting from the valence-band top, the study from r²SCAN's energies, in the same gap, has (+3/0) unsettled at 1.91 eV; (0/−1) at 2.61 eV. That study's energy at a charge of 0 isn't plain r²SCAN's, whose self-interaction tends to spread a carrier. The trapped hole's energy is taken from its orbital, as calculated in the same structure without that carrier.", "At a charge of −1, it has 1 C at 1.69 Å, where N had 1 C at 1.23 Å, and lies 0.8 Å off the site, and one N atom has moved 1.2 Å away from the defect's site. At a charge of 0, with one unpaired electron and 80% of the atoms' spin on one Si and one N, it has 1 C at 1.71 Å, where N had 1 C at 1.23 Å, and lies 0.6 Å off the site, and one C atom has moved 1.1 Å away from the defect's site. At a charge of +3, it has 2 N at 1.79 Å and 1 C at 1.86 Å, where N had 1 C at 1.23 Å, and lies 1.6 Å off the site, and one C atom has moved 0.9 Å away from the defect's site.", "At a charge of +3, HSE06 leaves a force of 0.9 eV/Å, net of any in the perfect cell, on an atom, so that state might gain up to some tenths of an eV by relaxing. With self-interaction taken out, the study in r²SCAN traps a hole 2.61 eV from the valence-band top, at a charge of 0. Methods can differ by half an eV or more on such a carrier, even on one structure.", "At a charge of +3 and +1 at least one starting structure didn't settle, or rearranged the whole cell, and is left out.", "These further numbers aren't settled. By HSE06's own states, at +3, +2, 0 and −1, (+3/0) lies 2.15 eV above the valence-band top.", "HSE06 often makes so wide a gap too narrow, by a few tenths of an eV or, in the widest, by over 2 eV, so levels may lie further from one edge or both than is given, and one just inside the true gap may be missed."]}, "run_times": {"this_property": ["Our DFT code, r²SCAN single point (6 atoms, 100 k-points): 4 s on 4 vCPUs (AMD EPYC).", "Our DFT code, HSE06 single point with band energies (6 atoms, 50 k-points, bands at 2 k-points): 16 s on 16 vCPUs (AMD EPYC).", "Our DFT code, r²SCAN single point with band energies (6 atoms, 256 k-points, bands at 4 k-points): 6 s on 4 vCPUs (AMD EPYC).", "Our DFT code, r²SCAN DFPT Γ-point phonons, permittivity and Born charges with their ground state (6 atoms, 100 k-points, further k-points of its own for the field's response): 22 s on 4 vCPUs (AMD EPYC).", "pydefect, finite-size charge corrections, 27 runs: 2 to 4 s each on 4 vCPUs, summing to 63 s.", "Its runs, timed or not, include those on the perfect crystal, and the semilocal search for the defect's structures."]}}